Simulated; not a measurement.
{"material": "amorphous Hf₅₁Al₄₉ oxynitride with 34% N", "nominal_atomic_percent": {"Al": 19.6, "Hf": 20.4, "N": 20.4, "O": 39.6}, "how_its_cells_were_made": "The learned potential PET-MAD-S 1.6 cooled 6 melts of about 100 atoms (starting temperature 4100 to 4500 K) at 91 to 300 K/ps, with its pressure corrected to DFT's, to 45% of their starting temperature, and then to 300 K in a few ps. VASP, in r²SCAN+rVV10 without spin, then relaxed each glass's atoms and volume at 0 K. Springs kept the hot anions from pairing. So fast a quench leaves more disorder than a real glass has, and the composition may really crystallise or unmix.", "cell": "Number 5 of 6. One cell's values scatter about the glass's.", "atoms_in_the_cell": {"Al": 20, "Hf": 20, "N": 20, "O": 40}, "structure": {"method": "A learned potential's quench, last relaxed in r²SCAN+rVV10 by our DFT code.", "cubic_cell_side_angstrom": 10.571, "positions_angstrom": {"Al": [[7.29, 0.61, 0.89], [7.83, 5.48, 3.86], [9.94, 0.44, 5.26], [10.11, 3.52, 6.23], [6.83, 9.46, 2.74], [1.51, 5.16, 3.92], [6.43, 9.46, 9.18], [8.62, 4.0, 9.99], [7.31, 3.7, 1.79], [1.93, 3.3, 8.7], [7.83, 2.33, 4.63], [5.69, 6.35, 6.47], [7.55, 4.46, 6.53], [10.38, 8.95, 8.33], [1.5, 8.3, 0.81], [0.61, 6.06, 9.46], [10.38, 6.42, 6.57], [9.12, 8.79, 0.23], [4.43, 2.33, 1.11], [9.71, 2.3, 1.59]], "Hf": [[3.02, 10.51, 8.8], [8.34, 8.33, 5.4], [2.37, 9.97, 5.78], [4.42, 9.68, 1.04], [4.79, 4.5, 3.77], [4.93, 1.21, 3.65], [2.68, 6.78, 6.19], [1.88, 2.34, 3.85], [3.61, 7.34, 9.05], [0.23, 7.83, 3.57], [4.47, 2.3, 6.57], [3.67, 7.78, 3.37], [8.13, 6.85, 8.49], [5.97, 6.63, 1.12], [2.78, 5.2, 1.01], [5.48, 9.44, 5.89], [1.72, 0.92, 0.8], [7.58, 1.43, 7.76], [10.48, 1.21, 8.77], [5.2, 4.46, 8.92]], "N": [[3.85, 0.48, 7.03], [8.35, 2.83, 6.3], [4.3, 5.95, 2.27], [2.06, 8.28, 4.74], [5.52, 3.13, 2.42], [9.47, 7.87, 7.15], [1.87, 1.62, 9.39], [6.39, 5.16, 5.12], [3.77, 2.8, 4.7], [6.93, 9.52, 4.54], [4.2, 6.04, 7.57], [7.41, 8.0, 10.0], [2.12, 6.87, 10.41], [5.54, 8.27, 2.17], [8.92, 6.96, 4.07], [4.05, 10.13, 4.51], [4.62, 9.07, 9.6], [2.77, 9.02, 1.97], [6.8, 5.37, 7.91], [5.82, 0.36, 1.99]], "O": [[9.45, 10.01, 9.41], [2.13, 4.05, 2.62], [4.78, 6.09, 10.15], [9.31, 3.94, 1.05], [3.51, 3.48, 7.91], [8.12, 9.71, 1.49], [1.06, 10.14, 7.76], [9.27, 5.12, 6.43], [0.75, 6.27, 5.13], [0.55, 2.97, 7.57], [0.61, 1.75, 2.41], [3.19, 1.57, 2.3], [6.0, 2.74, 7.87], [3.13, 5.52, 4.67], [8.11, 3.74, 3.56], [10.36, 1.34, 0.24], [9.42, 5.4, 9.24], [1.42, 4.49, 9.9], [1.67, 9.74, 10.32], [6.89, 0.5, 9.79], [6.59, 10.17, 7.51], [7.17, 5.55, 2.21], [4.65, 7.55, 5.36], [3.93, 3.7, 0.11], [1.12, 0.88, 5.13], [7.98, 2.0, 1.57], [10.45, 8.46, 1.58], [3.89, 0.9, 0.05], [9.0, 1.21, 4.08], [9.34, 0.54, 6.96], [10.01, 9.33, 4.77], [8.77, 2.47, 9.04], [6.88, 4.18, 10.5], [6.19, 1.69, 5.21], [0.67, 3.72, 4.79], [2.95, 8.53, 7.43], [1.5, 6.47, 2.63], [1.19, 6.24, 7.68], [6.8, 7.74, 6.77], [10.29, 7.71, 9.66]]}}, "density": {"method": "The volume that VASP's r²SCAN+rVV10 gave after the learned potential's quench.", "known_error": "It was 4% from the measured density (root mean square) in 45 oxide glasses and dense films.", "g_per_cm3": 7.07}, "thermal_conductivity": {"method": "Calculated by the harmonic theory of Allen and Feldman, in r²SCAN+rVV10 without spin, by our plane-wave PAW DFT code. That relaxed the cell's atoms again at its volume, to 0.003 eV/Å, and found its force constants by perturbation theory, at 500 eV and Γ. They were interpolated to 4×4×4 wavevectors, with the long-ranged forces of the Born charges. A mode's diffusivity sums its couplings to the others by the heat flux, and we gave that sum's delta function a Gaussian's standard deviation of 1.3 meV, which is four spacings of the lower half of the modes. The modes have Bose–Einstein statistics, and the structure is frozen at every temperature. Anharmonicity, the long free paths of sound waves, any electrons' heat and a film's interfaces are left out.", "known_error": "It usually reads low, and it failed its check on films. For about 55 bulk oxide glasses at room temperature, it gave a median 0.8 of the measured value, and 0.65 to 1.1 for eight in ten. About a quarter of those were measured as diffusivities, which we multiplied by our own heat capacities. For 19 oxide and nitride films the median was 0.8 too, but that range was 0.5 to 1.6, and it predicted the changes between one laboratory's films no better than assuming none. In–Zn and In–Ga–Zn oxides read 0.45 to 0.75, and no oxide of Hf or Zr could be checked. Other temperatures are nearly unchecked, and the cold values can be much lower still, as Si₃N₄'s was at 100 K.", "at_300_k_w_per_m_k": 0.817, "along_x_y_and_z_at_300_k_w_per_m_k": [0.766, 0.811, 0.875], "by_temperature_w_per_m_k": {"100 K": 0.359, "150 K": 0.517, "200 K": 0.645, "250 K": 0.744, "300 K": 0.817, "400 K": 0.913, "500 K": 0.969, "600 K": 1.0}}, "dielectric_response": {"method": "Perturbation theory in r²SCAN+rVV10 by our DFT code, on a shifted 2×2×2 mesh, with the ions' part from the harmonic modes at Γ. One soft mode can dominate that part in a cell.", "known_error": "These weren't themselves checked against measurements. In 356 oxide cells both constants were a median 2% above those of a method in VASP, whose static constant erred by about 25% against measured oxides. That one was 1.6 to 1.8 times too high for five of nine films with much La or Zr, and only 0.4 to 0.6 of the four highest measured constants, those of Nb₂O₅, SrTa₂O₆, LaLuO₃ and a bismuth borate.", "electronic_dielectric_constant": 4.49, "static_dielectric_constant": 18.6, "mean_born_charges_e": {"Al": 2.9, "Hf": 4.54, "N": -2.82, "O": -2.31}}, "notes_on_the_results": {"remarks": ["1 of the 6 melts showed Bragg peaks at first, and ended amorphous only when cooled again, faster."]}, "run_times": ["r²SCAN+rVV10 relaxation, perturbation theory with a field and Allen–Feldman sums in our DFT code (100 atoms): 675 s on 16 vCPUs (AMD EPYC)."]}